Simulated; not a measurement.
{"formula": "TaO2", "space_group": "Pbca", "property": "Seebeck coefficient against doping and temperature", "of": {"carriers": "electrons"}, "method": {"name": "Boltzmann equation at a constant relaxation time, on HSE06's bands with spin–orbit coupling, as our own script fitted them to its levels and r²SCAN's", "program": "The DFT code and BoltzTraP2 26.3.1", "known_error": "In our tests on five undoped semimetals at 300 K, it had the wrong sign in two, and missed the measured coefficients by 8 to 79 μV/K, while it gave another, Fe₂VAl, a false gap of about 1 eV. In later tests with the DFT code on ScAs and WSi₂, whose bands overlap by over 1 eV, it had the right signs, and missed their small coefficients by up to 7 μV/K. In our tests on 16 doped crystals with gaps under 1 eV in r²SCAN, it missed 66 measured coefficients by 20 μV/K in the median, and nine in ten by under 70."}, "notes": ["BoltzTraP2 interpolated the bands from 238 k-points that symmetry leaves distinct, and misses further points near the edges by about 2 meV.", "The undoped values hang on the gap, and the coefficient above all on the assumption that electrons and holes have the same relaxation time. At 300 K they hold only for a perfect crystal, since a real one's defects can outnumber so few carriers.", "Each mass is that of one parabolic band with as many electrons and the same conductivity or Seebeck coefficient. Those are of the electrons alone, and count the undoped crystal's own among them.", "The values without an axis are for grains of all orientations side by side.", "While one sign of carrier conducts, the coefficient depends on how the relaxation time changes with energy, and not on its length. The second set of values has scattering in proportion to the density of states, which in doped crystals missed measurements by more, nearly always falling short, and sometimes had the wrong sign.", "The highest power factor is sought among the dopings of 10¹⁷ to 10²¹ per cm³ that give the coefficient the carriers' own sign, and leave the Fermi level within 0.5 eV of the gap.", "Doping only moves the Fermi level in the static crystal's bands, which is crude at 10²¹ per cm³. Phonon drag and polarons are left out, and whether the crystal can be so doped or so heated isn't calculated."], "caution": "Some of these results are doubtful; see the notes after them.", "structure": {"cell": {"a": 5.293, "b": 9.224, "c": 5.696}, "sites": [["Ta", "8c", 0.0934, 0.1207, 0.111], ["O", "8c", 0.0707, 0.7417, 0.1083], ["O", "8c", 0.2543, 0.5027, 0.3606]], "relaxed_in": "r²SCAN", "starting_structure": "a guess, made by putting other elements into another crystal's structure, and relaxing or resizing it with learned potentials"}, "values": {"net_doping_per_cm3": [1e+18, 1e+19, 1e+20, 1e+21], "seebeck_coefficient_microvolt_per_K": {"300 K": [-418, -228, -78, null], "600 K": [-336, -311, -142, null], "900 K": [-209, -240, -186, -60]}, "seebeck_coefficient_with_scattering_by_density_of_states_microvolt_per_K": {"300 K": [-365, -178, -46, null], "600 K": [-384, -260, -95, null], "900 K": [-276, -255, -136, -29]}, "seebeck_coefficient_by_axis_microvolt_per_K": {"a": {"300 K": [-423, -232, -85, null], "600 K": [-207, -313, -153, null], "900 K": [-66, -150, -196, -68]}, "b": {"300 K": [-412, -220, -73, null], "600 K": [-294, -299, -133, null], "900 K": [-162, -206, -175, -53]}, "c": {"300 K": [-424, -233, -81, null], "600 K": [-413, -320, -146, null], "900 K": [-300, -296, -192, -62]}}, "conductivity_over_relaxation_time_1e18_per_ohm_m_s": {"300 K": [0.057, 0.56, 5.0, null], "600 K": [0.12, 0.53, 4.8, null], "900 K": [0.83, 1.0, 4.7, 38]}, "conductivity_over_relaxation_time_by_axis_1e18_per_ohm_m_s": {"a": {"300 K": [0.019, 0.19, 1.9, null], "600 K": [0.051, 0.19, 1.9, null], "900 K": [0.39, 0.46, 1.9, 18]}, "b": {"300 K": [0.072, 0.7, 5.8, null], "600 K": [0.15, 0.63, 5.4, null], "900 K": [0.98, 1.2, 5.1, 37]}, "c": {"300 K": [0.078, 0.78, 7.4, null], "600 K": [0.17, 0.76, 7.2, null], "900 K": [1.1, 1.5, 7.1, 60]}}, "undoped_seebeck_coefficient_microvolt_per_K": {"300 K": -510, "600 K": -280, "900 K": -204}, "undoped_seebeck_coefficient_with_scattering_by_density_of_states_microvolt_per_K": {"300 K": -748, "600 K": -403, "900 K": -278}, "undoped_seebeck_coefficient_by_axis_microvolt_per_K": {"a": {"300 K": -188, "600 K": -84, "900 K": -56}, "b": {"300 K": -464, "600 K": -221, "900 K": -156}, "c": {"300 K": -665, "600 K": -406, "900 K": -300}}, "undoped_conductivity_over_relaxation_time_1e18_per_ohm_m_s": {"300 K": 0.00033, "600 K": 0.098, "900 K": 0.81}, "undoped_conductivity_over_relaxation_time_by_axis_1e18_per_ohm_m_s": {"a": {"300 K": 0.00014, "600 K": 0.044, "900 K": 0.39}, "b": {"300 K": 0.00043, "600 K": 0.12, "900 K": 0.96}, "c": {"300 K": 0.00042, "600 K": 0.13, "900 K": 1.1}}, "undoped_carriers_of_each_sign_per_cm3": {"300 K": 4800000000000000.0, "600 K": 1.6e+18, "900 K": 1.4e+19}, "fermi_level_above_the_conduction_band_bottom_eV": {"300 K": [-0.06, 0.0, 0.12, null], "600 K": [-0.14, -0.06, 0.1, null], "900 K": [-0.11, -0.08, 0.07, 0.5]}, "conductivity_mass_in_electron_masses": {"300 K": [0.5, 0.51, 0.56, null], "600 K": [0.54, 0.55, 0.59, null], "900 K": [0.59, 0.59, 0.61, 0.74]}, "seebeck_mass_in_electron_masses": {"300 K": [0.56, 0.56, 0.59, null], "600 K": [0.58, 0.59, 0.61, null], "900 K": [0.61, 0.61, 0.63, 0.68]}, "highest_power_factor_over_relaxation_time_1e10_W_per_m_K2_s": {"300 K": 3.5, "600 K": 9.8, "900 K": 18}, "doping_at_that_power_factor_per_cm3": {"300 K": 4e+19, "600 K": 1e+20, "900 K": 3e+20}, "seebeck_coefficient_at_that_power_factor_microvolt_per_K": {"300 K": -136, "600 K": -130, "900 K": -124}, "gap_of_these_bands_eV": 0.45}, "ground_state": {"method": "r²SCAN", "program": "dft", "energy_above_hull_meV_per_atom": 50, "magnetic_order": "none"}, "notes_on_the_results": {"notes": ["The bands are r²SCAN's, corrected by a fit to HSE06's own levels at 62 k-points. Near the edges the fit misses a point that is left out of it by about 19 meV, on average.", "The bands have a gap of 0.45 eV, against an overlap of 0.06 eV in r²SCAN with spin–orbit coupling. HSE06 was made self-consistent on a thin k-mesh, which can widen a narrow gap by about 0.05 eV.", "Within 0.3 eV of their bottom, the conduction bands have minima at Γ (one valley). Near the valence band's top the fit misses one of HSE06's own levels by 66 meV.", "If the real crystal has a gap, even HSE06 may leave it too narrow or closed, since the structure was relaxed without one, which can move the bonds that set it.", "The undoped crystal's own electrons and holes change the coefficient by 10 μV/K or more up to 10¹⁸ per cm³ at 600 K and up to 10¹⁹ at 900 K, and the second set's often at heavier doping and lower temperature too. Those values hang on the gap, and on giving electrons and holes the same relaxation time.", "A null Seebeck coefficient at one doping is where the Fermi level would lie over 0.5 eV beyond the gap, which wasn't calculated.", "The remaining notes are on the crystal's structure and ground state.", "Another structure of this formula, in space group I4_1/a, lies 11 meV per atom below the crystal.", "The ground state's bands, in r²SCAN, touch or overlap only slightly, and that functional can close a real gap.", "Spin–orbit coupling takes the ground state's density of states at the Fermi level from 0.05 to 0.01 per eV per atom."]}, "run_times": {"this_property": ["r²SCAN+SOC single point with band energies, 9 runs (24 atoms, 192 k-points): from 32 s (bands at 13 k-points) to 59 s (bands at 60 k-points) on 16 vCPUs (AMD EPYC), summing to 6.8 min.", "Gaussian-process model of a hybrid's correction to the bands, 5 runs: 1 to 2 s each on 4 vCPUs (AMD EPYC), summing to 9 s.", "HSE06+SOC single point with band energies, 8 runs (24 atoms, 18 k-points, light settings): from 81 s to 99 s (both of those: bands at 6 k-points) on 32 vCPUs (AMD EPYC), summing to 12 min.", "BoltzTraP2, band interpolation and Boltzmann transport (24 atoms, 6 bands, 238 irreducible k-points): 4 s on 4 vCPUs (AMD EPYC).", "BoltzTraP2, band interpolation and search for valleys (24 atoms, 6 bands, 238 irreducible k-points): 2 s on 4 vCPUs (AMD EPYC).", "Together these used 8.3 vCPU-hours."]}}